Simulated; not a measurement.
{"formula": "K3GdV2O8", "space_group": "P2_1/m", "property": "lattice thermal conductivity", "of": {"temperature_K": 300}, "method": {"name": "the phonons' Boltzmann equation with three-phonon, four-phonon and isotope scattering but none by spins, and wave-like tunnelling between branches, on forces from r²SCAN", "program": "The DFT code, phono3py 4.13 and FourPhonon 1.3, with our own scripts for the force constants", "known_error": "In our tests near 300 K, some in PBEsol, crystals that were too anharmonic for this method or had imaginary modes came out at 0.3 to 4 times the measured value."}, "notes": ["The crystal is taken as perfectly ordered, and any mixing of its elements on one kind of site, as in a solid solution, would usually lower the conductivity, and greatly if their masses differ widely.", "The forces are those of the ferromagnetic state that was calculated, at 0 K. Heat that the spins carry is left out, and so is their scattering of phonons. That scattering would lower the lattice's part, above all where the spins are disordered. In our test at 300 K, MnF₂, MnO and MnTe, and NiO and Fe₂O₃ with a U, came out at 0.7 to 1.4 times their measured conductivities, but Cr₂O₃ at 3.4 times.", "An element's sites are numbered in the order in which the structure lists them.", "Wavevectors q are in the reciprocal axes of the conventional cell.", "The remaining notes are on the crystal's structure and ground state.", "In a wide-gap oxide of Ti, V, Nb, Ta, Mo or W, the gap in r²SCAN is typically 0 to 15% below the measured edge of absorption, by our tests.", "r²SCAN can choose the wrong magnetic order, or give one to a crystal that really has none."], "caution": "Some of these results are doubtful; see the notes after them.", "values": {"conductivity_W_per_m_K": null}, "structure": {"cell": {"a": 7.499, "b": 5.91, "c": 9.796, "beta": 90.73}, "sites": [["K", "2e", -0.0027, 0.25, 0.3085], ["K", "2e", 0.1351, 0.25, 0.9163], ["K", "2e", 0.6886, 0.25, 0.5801], ["Gd", "2e", 0.4917, 0.25, 0.2112], ["V", "2e", 0.2622, 0.25, 0.5898], ["V", "2e", 0.6881, 0.25, 0.9244], ["O", "2e", 0.0391, 0.25, 0.5948], ["O", "2e", 0.3326, 0.25, 0.4237], ["O", "2e", 0.4701, 0.25, -0.0337], ["O", "2e", 0.7952, 0.25, 0.079], ["O", "4f", 0.2602, 0.5123, 0.1685], ["O", "4f", 0.3416, 0.0116, 0.6718]], "relaxed_in": "r²SCAN", "starting_structure": "a guess, made by putting other elements into another crystal's structure, and relaxing or resizing it with learned potentials"}, "ground_state": {"method": "r²SCAN", "program": "dft", "energy_above_hull_meV_per_atom": 0, "magnetic_order": "ferromagnetic", "kind_of_order_is_decided_in_this_method": false}, "notes_on_the_results": {"notes": ["The conductivity isn't settled, since the calculation gives its phonons a mean width of 11.3% of their frequencies, which is too wide for the method, whose limit is 8%. That width may be the method's error, since the crystal has stiff bonds, with phonons up to 936 cm⁻¹, and where such bonds swing, as in a molecular ion, this method can overstate four-phonon scattering. Without four-phonon scattering, whose calculated rates are unsure once they are so high, the mean width would be 5.0%. The fitted force constants give no imaginary phonon.", "The solution itself came to 0.71 W/(m K), as a mean over directions. That and the figures below may be far off, and count as no values. In our tests, crystals that were too anharmonic mostly came out at 0.4 to 0.9 times their measured conductivities, but CuI at 4 times. The force constants were fitted to the forces in 70 randomly displaced supercells, with Born charges found by perturbation theory with PBEsol+U, on the crystal as relaxed in that, with a U of 2.4 eV on V.", "By direction, the solution came to 0.55 W/(m K) along a, 0.84 along b and 0.74 along c.", "The heat capacity is 2.11 MJ/(m³ K). In displacements as large as classical thermal motion's, the cubic forces are 16% of the harmonic ones. The strongest bonds set that figure, which says little of a loosely held atom. Over all the modes, most of which carry little heat, the phonons' widths are on average 11.3% of their frequencies, and would be 5.0% without four-phonon scattering. Four-phonon collisions make 41% of the scattering of those that carry the heat.", "Half of the heat is carried by phonons below 69 cm⁻¹, and nine tenths below 380, in a spectrum that reaches 936 and whose widest gap runs from 442 to 776. Half is carried by free paths of over 0.95 nm, in modes that hold 2.4% of the heat capacity. Half is carried by phonons that are faster than 1.7 km/s, and half by those that live longer than 0.70 ps. These medians follow whichever modes still carry the heat, so more scattering can raise them.", "By frequency, in steps of 100 cm⁻¹ from zero, the shares of the heat are 60, 19, 5, 9, 2, 0, 0 and 1%, with 5% above 800. By branch, counted from the lowest at each wavevector, the first 6 carry 10, 21, 12, 6, 2 and 1%, and the other 78 together 49%.", "These are the 8 modes with the largest shares of the heat on this mesh of 175 wavevectors, each with its number of equivalent wavevectors, its frequency, speed and lifetime, and their joint share: branch 3 at q = (0, 0, 1/5), ×2, 37 cm⁻¹, 5.2 km/s, 2.7 ps, 4.5%; branch 2 at q = (0, 0, 1/5), ×2, 18 cm⁻¹, 2.6 km/s, 8.0 ps, 3.4%; branch 2 at q = (0, 1/7, 1/5), ×4, 32 cm⁻¹, 3.0 km/s, 3.1 ps, 3.4%; branch 2 at q = (0, 1/7, 0), ×2, 19 cm⁻¹, 2.4 km/s, 6.9 ps, 3.1%; branch 2 at q = (1/5, 0, 0), ×2, 23 cm⁻¹, 2.5 km/s, 5.6 ps, 3.0%; branch 1 at q = (0, 1/7, 1/5), ×4, 26 cm⁻¹, 2.4 km/s, 3.8 ps, 2.7%; branch 2 at q = (2/5, 1/7, 0), ×4, 48 cm⁻¹, 3.4 km/s, 1.2 ps, 1.4%; branch 1 at q = (0, 1/7, 0), ×2, 17 cm⁻¹, 2.1 km/s, 3.7 ps, 1.2%. The modes nearest Γ also stand for the longer waves that the mesh misses, so their shares, and those of the lowest frequencies, depend on the mesh. The four-phonon rates are sampled at random, so the lifetime and share of a mode that is scattered mostly that way can be far off.", "It would be 41% higher without four-phonon scattering, the same with one isotope of each element, and the same by relaxation times, which treat every collision as resisting the flow. Tunnelling between modes gives 62% of it, or 0.44 W/(m K), which is left out of the shares of the heat above. Our own correction for the longest sound waves, which phono3py's mesh samples poorly, gives 4% of the conductivity. In grains of 100 nm, whose walls scatter every phonon, it is 0.70 W/(m K), or 99% as much. That includes 0.44 W/(m K) of tunnelling, which was calculated again with the walls' scattering added to the modes' widths. Of the heat in those grains, tunnelling aside, half is carried below 73 cm⁻¹ and nine tenths below 384, and the lowest three branches carry 40%. With tunnelling, the conductivity within such a grain is 0.55 W/(m K) along a, 0.83 along b and 0.72 along c. Tunnelling isn't calculated again for the mean values without four-phonon scattering and with one isotope of each element, but is held at 0.44 W/(m K).", "By the fitted force constants, the lowest optical mode at Γ is 38 cm⁻¹, moving the atoms mostly along b, with 68% of its kinetic energy on O (37% on O3 and 23% on O5), 12% on K and 11% on V; and the lowest mode of the waves that double the cell, at q = (1/2, 0, 0), is 24 cm⁻¹, moving the atoms mostly along b, with 49% of its kinetic energy on O (13% on O6 and 13% on O5), 30% on Gd, 11% on V (10% on V1) and 10% on K. Under 40 cm⁻¹ the fit can be off by tens of cm⁻¹, and can hide a weak instability. A mode can be low because its atoms are heavy, so these shares needn't show which atom is held most loosely.", "At 300 K its phonons are strongly damped. Heat then also shifts their frequencies, which is left out, and can change the value by a third or more. The widths and the four-phonon share may be too high, and the conductivity too low, since the crystal has stiff bonds, with phonons up to 936 cm⁻¹, and where such bonds swing, as in a molecular ion, this method can overstate four-phonon scattering.", "A separate calculation of its harmonic spectrum, by frozen waves, found no imaginary mode at its own wavevectors.", "The remaining notes are on the crystal's structure and ground state.", "The crystal's relaxation moved far from the starting structure.", "The magnetic order is undecided, since the lowest states are too close to rank with confidence."]}, "run_times": {"this_property": ["Drawing of randomly displaced supercells: 4 s on 4 vCPUs (AMD EPYC).", "r²SCAN single point, 74 runs (spin-polarised): from 15 s (140 atoms, 1 k-point) to 3.4 min (140 atoms, 4 k-points) on 16 vCPUs, summing to 82 min.", "PBEsol+U single point (28 atoms, 24 k-points, spin-polarised): 59 s on 4 vCPUs (Intel Xeon).", "PBEsol+U single point (28 atoms, 90 k-points, spin-polarised): 16 s on 16 vCPUs (AMD EPYC).", "PBEsol+U relaxation (28 atoms, 24 k-points, spin-polarised, 5 steps): 36 s on 16 vCPUs (Intel Xeon).", "PBEsol+U single point with band energies, 2 runs (28 atoms, 90 k-points, spin-polarised): 21 s (bands at 31 k-points) and 29 s (bands at 75 k-points) on 16 vCPUs (AMD EPYC).", "PBEsol+U DFPT permittivity and Born charges with their ground state (28 atoms, 24 k-points, further k-points of its own for the field's response, spin-polarised): 47 s on 16 vCPUs (AMD EPYC).", "phono3py and FourPhonon, phonon Boltzmann transport with three-phonon scattering and randomly sampled four-phonon processes, after a fit of force constants to given forces (28 atoms, 175 three-phonon q-points): 8.6 min on 16 vCPUs (AMD EPYC).", "Together these used 25 vCPU-hours."]}}